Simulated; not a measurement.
{"formula": "LaAuS2", "space_group": "Pnnm", "property": "spin–orbit splittings at the band edges", "method": {"name": "r²SCAN with spin–orbit coupling", "program": "dft", "known_error": "In our tests on 11 semiconductors with no atom heavier than tellurium, r²SCAN's split-off energies were typically 5% under the measured ones (in Carrier and Wei, arXiv:cond-mat/0403409), while its gaps are usually too narrow, and its spin splittings have had only one test against measurement (Sakano et al., arXiv:1205.3005)."}, "notes": ["The bands, and so the gap, were made self-consistent with spin–orbit coupling, with no atom moved.", "The crystal has an inversion, which with time reversal keeps every level twofold, so no band's spins are split.", "Coordinates of k are in the reciprocal axes of the conventional cell.", "The remaining notes are on the crystal's structure and ground state.", "The gap in r²SCAN+rVV10 is typically 20 to 30% too narrow, by our tests.", "With spin–orbit coupling a gap in r²SCAN+rVV10 is usually too narrow, so it needn't be nearer the real one than the gap without."], "values": {"r²SCAN_gap_without_the_coupling_eV": 1.86, "r²SCAN_gap_with_the_coupling_eV": 1.59, "valence_top_at": "zone-boundary point k = (0, 0.5, 0.5)", "conduction_bottom_at": "zone-boundary point k = (0, 0.5, 0.5)", "valence_spin_splitting_meV": 0, "valence_spin_splitting_coefficient_α_eV_Å": 0, "conduction_spin_splitting_meV": 0, "conduction_spin_splitting_coefficient_α_eV_Å": 0}, "structure": {"cell": {"a": 6.178, "b": 7.369, "c": 4.428}, "sites": [["La", "2a", 0, 0, 0], ["Au", "2c", 0, 0.5, 0], ["S", "4g", 0.2974, 0.3086, 0]], "relaxed_in": "r²SCAN+rVV10", "starting_structure": "a calculated one from the Alexandria database"}, "ground_state": {"method": "r²SCAN+rVV10", "program": "dft", "energy_above_hull_meV_per_atom": 59, "magnetic_order": "none"}, "notes_on_the_results": {"notes": ["Without the coupling, neither edge is a threefold level that lies clear of the other bands, so no split-off energy is given."]}, "run_times": {"this_property": ["r²SCAN single point, 2 runs (8 atoms): 8 s (54 k-points) and 18 s (200 k-points) on 4 vCPUs (AMD EPYC).", "r²SCAN single point with band energies, 3 runs (8 atoms, 54 k-points): from 12 s (bands at 10 k-points) to 16 s (bands at 23 k-points) on 4 vCPUs (AMD EPYC), summing to 43 s.", "r²SCAN+SOC single point with band energies (8 atoms, 54 k-points, with a search for the band edges over many further k-points): 12 s on 16 vCPUs (AMD EPYC).", "Together these used 7.8 vCPU-minutes."]}}